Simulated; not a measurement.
{"formula": "Sc3Pd4Sn", "space_group": "P4/mmm", "property": "electric field gradients and quadrupole couplings", "method": {"name": "r²SCAN", "program": "our DFT code", "known_error": "In our tests on 74 crystals, 83 quadrupole couplings of various elements lay typically 10% from the measured ones, and within 25% four times in five, though small ones can be far off."}, "notes": ["The gradients are for atoms at rest. Vzz is the tensor's principal value of largest size. A coupling is the size of eQVzz/h, for the isotope's tabulated quadrupole moment Q (Stone, IAEA, INDC(NDS)-0833, 2021). A site's number counts its element's sites in the structure's order.", "Spin–orbit coupling is left out, which can move the gradients at and beside Sn. In our tests it moved some heavy elements' by next to nothing, and Bi's in Bi₂Se₃ by over half.", "The gradient at Pd is what is left of large parts that cancel. In our repeats of gradients over 0.3 × 10²¹ V/m² that passed our other checks, our DFT code's and VASP's sizes differed by over a quarter at 3 of 36 sites of Pd and 12 of 55 of Pt."], "caution": "Some of these results are doubtful; see the notes after them.", "values": {"sites": {"Sc1": {"Vzz_1e21_V_per_m2": 0.73, "asymmetry": 0.0, "Vzz_axis": "along c", "isotope": "45Sc", "quadrupole_coupling_size_MHz": 3.86, "highest_NQR_line_MHz": 0.828}, "Sc2": {"Vzz_1e21_V_per_m2": -1.27, "asymmetry": 0.0, "Vzz_axis": "along c", "isotope": "45Sc", "quadrupole_coupling_size_MHz": 6.76, "highest_NQR_line_MHz": 1.45}, "Sc3": {"Vzz_1e21_V_per_m2": 2.36, "asymmetry": 0.0, "Vzz_axis": "along c", "isotope": "45Sc", "quadrupole_coupling_size_MHz": 12.6, "highest_NQR_line_MHz": 2.69}, "Pd": {"Vzz_1e21_V_per_m2": 4.58, "asymmetry": 0.61, "isotope": "105Pd", "quadrupole_coupling_size_MHz": 73.1, "highest_NQR_line_MHz": 20.6}, "Sn": {"Vzz_1e21_V_per_m2": 3.82, "asymmetry": 0.0}}}, "structure": {"cell": {"a": 4.641, "c": 6.594}, "sites": [["Sc", "1a", 0, 0, 0], ["Sc", "1b", 0, 0, 0.5], ["Sc", "1c", 0.5, 0.5, 0], ["Pd", "4i", 0, 0.5, 0.2407], ["Sn", "1d", 0.5, 0.5, 0.5]], "relaxed_in": "r²SCAN", "starting_structure": "a calculated one from the Alexandria database"}, "ground_state": {"method": "r²SCAN", "program": "our DFT code", "energy_above_hull_meV_per_atom": 38, "magnetic_order": "none"}, "notes_on_the_results": {"notes": ["At Pd and Sn, a coarser mesh of k-points may change the gradient by up to a quarter, or by 0.04 × 10²¹ V/m² where it is small."]}, "run_times": {"this_property": ["Our DFT code, r²SCAN single point with electric field gradients (8 atoms, 2,704 k-points): 19 s on 16 vCPUs (AMD EPYC).", "Our DFT code, r²SCAN single point with electric field gradients (8 atoms, 1,372 k-points): 23 s on 4 vCPUs (AMD EPYC).", "Together these used 6.6 vCPU-minutes."]}}